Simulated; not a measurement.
{"formula": "Mn2PdPt3", "space_group": "Pmc2_1", "property": "magnetic ground state among collinear orders", "method": {"name": "r²SCAN", "program": "dft", "known_error": "On metals of V to Ni other than oxides and halides in our tests, it told rightly whether a magnet has a net moment or is an antiferromagnet in 82 of 96, made strong magnets' net moments 14% too large on average, and gave moments to 13 of 22 that have no magnetic order. Its competing phases and elements may have used any of our builds. Put on one zero, their energies agreed within 0.13 meV per atom in nine of ten, but about one magnetic run in fifty ended in another state."}, "notes": ["The moments are spins alone, and a site's is that within a sphere whose radius is about 0.4 of its atom's shortest bond.", "A label such as Mn1 counts that element's sites, in the structure's order.", "The values with spin–orbit coupling rest on a further run, with no atom moved and the spins started along c. All the others leave it out.", "The polarisation is averaged over about 0.1 eV, and is negative since it favours the spin of the negative moments.", "Moments that are too large can reverse the polarisation's sign, as they do in iron.", "In our tests r²SCAN made most magnetic metals' net moments too large, a few by over half. A weak moment can be several times too large, and even a large one may not be real.", "r²SCAN's large moments on Mn made several metals' volumes over 5% too large in our tests."], "caution": "Some of these results are doubtful; see the notes after them.", "values": {"magnetic_order": "ferrimagnetic", "kind_of_order_is_decided_in_this_method": true, "net_moment_μB_per_formula_unit": 0.02, "magnetisation_T": 0.002, "site_moments_μB": {"Mn1": 4.06, "Mn2": -4.08, "Pd": -0.09, "Pt1": 0.07, "Pt2": 0.12, "Pt3": -0.04}, "spin_polarisation_at_fermi_level_percent": -8, "with_spin_orbit": {"sizes_of_spin_moments_μB": {"Mn": 4.05}}, "without_it_on_the_same_k_points": {"sizes_of_spin_moments_μB": {"Mn": 4.07}}, "list_of_orders": [{"order": "the ground state's order (spins opposed in all of the Mn1–Mn2 pairs at 2.96 Å, none of the Mn2–Mn2 pairs at 3.78 Å and none of the Mn1–Mn1 pairs at 3.79 Å)", "energy_meV_per_magnetic_atom": -132}, {"order": "spins opposed in all of the Mn1–Mn2 pairs at 2.96 Å, none of the Mn2–Mn2 pairs at 3.78 Å and all of the Mn1–Mn1 pairs at 3.79 Å", "energy_meV_per_magnetic_atom": -97}, {"order": "spins opposed in all of the Mn1–Mn2 pairs at 2.96 Å, all of the Mn2–Mn2 pairs at 3.78 Å and all of the Mn1–Mn1 pairs at 3.79 Å", "energy_meV_per_magnetic_atom": -90}, {"order": "parallel spins", "energy_meV_per_magnetic_atom": 0}]}, "structure": {"cell": {"a": 3.939, "b": 8.23, "c": 5.513}, "sites": [["Mn", "2a", 0, 0.1603, 0], ["Mn", "2b", 0.5, 0.341, 0.2743], ["Pd", "2a", 0, 0.4902, 0.0285], ["Pt", "2a", 0, 0.1715, 0.5043], ["Pt", "2b", 0.5, 0.01, 0.2476], ["Pt", "2b", 0.5, 0.33, 0.7702]], "relaxed_in": "r²SCAN", "starting_structure": "a calculated one from the Alexandria database"}, "ground_state": {"method": "r²SCAN", "program": "dft", "energy_above_hull_meV_per_atom": 7}, "notes_on_the_results": {"notes": ["By their coarse meshes of k-points, the list's energies can be several meV off.", "Its opposed Mn moments are equal, as in an antiferromagnet, and it counts as ferrimagnetic only because no symmetry relates their sites. Spins are opposed in all of the Mn1–Mn2 pairs at 2.89 Å and in none of the Mn2–Mn2 pairs at 3.80 Å.", "This is the lowest state found from 20 collinear starts. The list's distances and energies, per Mn, are from rougher runs with fewer k-points, on the structure relaxed from parallel spins. With the two compared states relaxed and with the full k-points, this state lies 139 meV per Mn below parallel spins. The list leaves out further states, from −87 up."]}}